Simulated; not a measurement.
{"formula": "LiSCN", "space_group": "Pnma", "property": "band gap under pressure", "method": {"name": "r²SCAN, from cells of slightly less and more volume with the shape and atoms relaxed, at 0 K", "program": "dft", "known_error": "In our tests of r²SCAN on nine mostly stiff crystals without moments, the gap's dE/d ln V was on average 1.0 eV from the measured one and its dE/dP 7 meV per GPa, though a soft crystal's error per GPa can be many times that."}, "notes": ["The remaining notes are on the crystal's structure and ground state.", "The gap in r²SCAN is typically 20 to 30% too narrow, by our tests."], "caution": "Some of these results are doubtful; see the notes after them.", "structure": {"cell": {"a": 12.436, "b": 3.668, "c": 5.292}, "sites": [["Li", "4c", 0.0929, 0.25, 0.0463], ["C", "4c", 0.3892, 0.25, 0.114], ["N", "4c", 0.4412, 0.25, 0.3008], ["S", "4c", 0.3154, 0.25, 0.862]], "relaxed_in": "r²SCAN", "starting_structure": "a calculated one from the Materials Project"}, "values": {"gap_slope_with_pressure_meV_per_GPa": null, "gap_slope_with_log_volume_eV": null, "least_direct_gap_slope_with_log_volume_eV": 0.76, "hydrostatic_bulk_modulus_GPa": null}, "ground_state": {"method": "r²SCAN", "program": "dft", "energy_above_hull_meV_per_atom": 122, "band_gap_eV": 3.95, "magnetic_order": "none"}, "notes_on_the_results": {"notes": ["With 2% less and more volume (steps of 0.02 in ln V), and the shape and atoms relaxed, the pressure changes by +0.48 and −0.42 GPa, which is a bulk modulus of 22.5 GPa. Each 1% of volume changes a by 0.43%, b by 0.31% and c by 0.26%. Since layers, chains and molecules are too easily squeezed without dispersion forces, that modulus can't be trusted, and nor can a slope per GPa, so neither counts as a result.", "The r²SCAN gap changes by −56 meV when squeezed and by +40 meV when stretched. Those make no single slope, as the bottom of the conduction bands moves to another k-point when stretched. The squeezed side alone gives a dE/d ln V of 2.78 eV and the stretched side 1.99, and neither counts as a result.", "The least direct gap changes by −16 meV when squeezed and by +14 meV when stretched, so its dE/d ln V is 0.76 eV and its dE/dP is −33.7 meV per GPa.", "A slope of under 1 eV in the volume is within the method's error, so even its sign is unsure."]}, "run_times": {"this_property": ["r²SCAN relaxation in a fixed cell, 8 runs (16 atoms, 160 k-points): from 6 s (1 step) to 14 s (6 steps) on 16 vCPUs (AMD EPYC), summing to 74 s.", "r²SCAN single point with band energies, 3 runs (16 atoms, 40 k-points): from 9 s (bands at 37 k-points) to 11 s (bands at 40 k-points) on 4 vCPUs (AMD EPYC), summing to 31 s.", "Together these used 22 vCPU-minutes."]}}